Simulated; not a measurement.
{"formula": "LaCoSeO6", "space_group": "P312", "property": "surface energy and band edges", "of": {"face": "(1 0 -1 1)", "terminations": ["half a plane of O, with 2 O at 1.17 Å beneath it as cut", "half a plane of O, with O at 0.13 Å and Se at 0.53 Å beneath it as cut"]}, "method": {"name": "r²SCAN+U (U = 2.3 eV on Co) on a slab", "program": "dft"}, "notes": ["The cut leaves half of one plane on each side, and a face that ends in a whole plane can have very different values.", "The cut breaks 4.6 Co–O (1.90 Å), 4.6 La–O (2.43 Å) and 4.6 Se–O (1.80 Å) bonds per nm², for the two new faces together.", "The slab's two sides differ, so its energy and stress are their means, and any pair of numbers is in the order of the terminations.", "With a U, the d or f electrons at a face may have several states, and no other was sought.", "The slab is bare and stoichiometric. A learned potential (PET-OMat) chose its cut.", "The remaining notes are on the crystal's structure and ground state.", "In a compound of low-spin Fe, Co or Ni without moments, the gap in r²SCAN+U can be too wide as well as too narrow."], "caution": "Some of these results are doubtful; see the notes after them.", "values": {"mean_surface_energy_J_per_m2": null, "ionisation_energy_eV": null, "electron_affinity_eV": null}, "structure": {"cell": {"a": 4.898, "c": 5.225}, "sites": [["La", "1a", 0, 0, 0], ["Co", "1d", "1/3", "2/3", 0.5], ["Se", "1f", "2/3", "1/3", 0.5], ["O", "6l", 0.383, 0.0144, 0.6968]], "relaxed_in": "r²SCAN+U (U = 2.3 eV on Co)", "starting_structure": "a guess, made by putting other elements into another crystal's structure, and relaxing or resizing it with learned potentials", "slab": {"atoms": 108, "thickness_A": 19.8, "surface_cell": {"a": 7.16, "b": 9.8, "gamma": 110.0}}}, "ground_state": {"method": "r²SCAN+U", "program": "dft", "energy_above_hull_meV_per_atom": 38, "magnetic_order": "none"}, "notes_on_the_results": {"notes": ["As cut, the slab has an electric field inside, from a polar cut or from charge that passes between its sides, and it wasn't relaxed. Another termination of this face needn't have one. Such a field tilts a slab's levels, and makes its energy depend on its thickness. So its figures are unreliable, and none is given as a value."], "on_the_method": {"known_error": "None applies, since it gives no value."}}, "run_times": {"this_property": ["The learned potential PET-OMat, first guess at the structure, which DFT may not use (9 atoms): 9 s on 4 vCPUs (Intel Xeon).", "The learned potential PET-OMat, screening and relaxations of candidate slabs, 4 runs (at most 128 atoms): from 83 s (1 face) to 6.5 min (13 faces) on 16 vCPUs (AMD EPYC), summing to 11 min.", "r²SCAN+U relaxation in a fixed cell, 6 runs (cell with vacuum): from 21 s (27 atoms, 16 k-points, 6 steps) to 1.9 min (81 atoms, 6 k-points, 9 steps) on 16 vCPUs (Intel Xeon), summing to 5.8 min.", "r²SCAN+U single point, 12 runs: from 22 s (45 atoms, 20 k-points, cell with vacuum) to 11 min (108 atoms, 48 k-points, cell with vacuum) on 16 vCPUs (Intel Xeon), summing to 24 min.", "r²SCAN+U single point, 9 runs: from 14 s (9 atoms, 126 k-points) to 52 s (27 atoms, 20 k-points, cell with vacuum) on 4 vCPUs (Intel Xeon), summing to 4.0 min.", "r²SCAN+U single point with band energies, 3 runs (cell with vacuum): from 46 s (45 atoms, 20 k-points, bands at 38 k-points) to 2.1 min (81 atoms, 9 k-points, bands at 16 k-points) on 16 vCPUs (Intel Xeon), summing to 4.9 min.", "r²SCAN+U single point with band energies, 2 runs (9 atoms, bands at 1 k-point): 6 s (96 k-points) and 6 s (81 k-points) on 4 vCPUs (Intel Xeon).", "HSE06 single point with band energies (9 atoms, 96 k-points, bands at 3 k-points): 21 s on 16 vCPUs (AMD EPYC).", "HSE06 single point, 3 runs (cell with vacuum): from 36 s (27 atoms, 9 k-points) to 73 s (45 atoms, 6 k-points) on 16 vCPUs (Intel Xeon), summing to 2.8 min.", "Together these used 13 vCPU-hours.", "These runs were for 5 cuts of its faces together."]}}